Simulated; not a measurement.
{"formula": "C7H8N2O2", "space_group": "Cc", "property": "Bader charges", "method": {"name": "r²SCAN+rVV10, with Bader's analysis of the density", "program": "our DFT code", "known_error": "In our tests on over 100 crystals, our DFT code's and VASP's mean charges of an element differed by 0.01 e in the median, and by about 0.3 e at most, in perchlorates, where our DFT code's match a calculation with all the electrons."}, "notes": ["Sites are numbered by element in the order of the structure's list, and are given only where an element's atoms differ by 0.05 e or more.", "A Bader charge is not an oxidation state: in a salt it's usually smaller, and in an alloy it also counts how the atoms share the space.", "Our own script averages the atoms' charges, and gives any maximum of the density on a bond between two like atoms of a non-metal or metalloid to those atoms.", "The remaining notes are on the crystal's structure and ground state.", "In a crystal of molecules, the gap in r²SCAN+rVV10 was typically 35 to 45% narrower than by G₀W₀ in our tests."], "values": {"mean_charges_e": {"C": 0.12, "H": 0.17, "O": -0.56, "N": -0.53}, "charges_of_unlike_sites_e": {"C1": 0.31, "C2": 0.0, "C3": 0.0, "C4": -0.02, "C5": 0.03, "C6": 0.53, "C7": -0.02, "H1": 0.49, "H2": 0.09, "H3": 0.08, "H4": 0.05, "H5": 0.04, "H6": 0.1, "H7": 0.46, "H8": 0.03, "N1": 0.24, "N2": -1.3}, "mean_basin_volumes_Å3": {"C": 9.6, "H": 5.3, "O": 16.2, "N": 11.4}}, "structure": {"cell": {"a": 10.573, "b": 11.379, "c": 7.262, "beta": 130.73}, "sites": [["C", "4a", 0, 0.0065, 0], ["C", "4a", 0.026, 0.1146, 0.5061], ["C", "4a", 0.1253, 0.0868, 0.0703], ["C", "4a", 0.1745, 0.1542, 0.5778], ["C", "4a", 0.2755, 0.0487, 0.1432], ["C", "4a", 0.3014, 0.0744, 0.6457], ["C", "4a", 0.4098, 0.1328, 0.2162], ["H", "4a", 0.0399, 0.4385, 0.263], ["H", "4a", 0.1034, 0.18, 0.0667], ["H", "4a", 0.1968, 0.2477, 0.5837], ["H", "4a", 0.3683, 0.2231, 0.1964], ["H", "4a", 0.4466, 0.1206, 0.1075], ["H", "4a", 0.4292, 0.325, 0.9563], ["H", "4a", 0.4538, 0.2009, 0.6868], ["H", "4a", 0.5232, 0.1192, 0.4058], ["O", "4a", 0.2354, 0.4742, 0.8573], ["O", "4a", 0.3232, 0.3456, 0.4247], ["N", "4a", 0.3464, 0.453, 0.4245], ["N", "4a", 0.4464, 0.1154, 0.7165]], "relaxed_in": "r²SCAN+rVV10", "starting_structure": "a measured one from the Crystallography Open Database"}, "ground_state": {"method": "r²SCAN+rVV10", "program": "our DFT code", "energy_above_hull_meV_per_atom": 315, "magnetic_order": "none"}, "notes_on_the_results": {"notes": ["The remaining notes are on the crystal's structure and ground state.", "Its volume ends 9% smaller than in the measured structure from which it began. The calculation leaves out thermal and zero-point expansion."]}, "run_times": {"this_property": ["Our DFT code, r²SCAN+rVV10 single point with Bader charges (38 atoms, 5×5×5 k-mesh): 30 s on 16 vCPUs (Intel Xeon)."]}}